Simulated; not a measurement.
{"material": "amorphous Ti₄₈Lu₄₀Zr₁₂ oxide", "family": "amorphous high-κ oxides", "design": {"base": "Ti", "second": "Lu", "second_percent": 40, "third": "Zr", "third_percent": 12, "fourth": null, "fourth_percent": 0, "nitrogen": 0}, "nominal_atomic_percent": {"Lu": 14.29, "O": 64.29, "Ti": 17.14, "Zr": 4.29}, "method": "One cell of this glass, which learned potentials quenched from the melt and DFT then relaxed. One cell's values scatter about the glass's. Springs kept the hot anions from pairing. So fast a quench leaves more disorder than a real glass has, and the composition may really crystallise or unmix. VASP then calculated the cells in r²SCAN+rVV10 at one k-point, without spin. A cell counts as relaxed if no force is over 0.15 eV/Å. A learned potential proposes how the ions follow a strain or a field, and directions in which it slides are pinned. That can leave one cell's modulus a fifth too high. The moduli are Voigt's averages, an upper bound. Neighbours are counted within 1.32 times the cation's usual distance to its three nearest anions, and their means are over the cations. The mean bond length averages each kind of bond's median. The formation energy is from the elements' crystals and molecules, whose runs had their own cutoff and k-meshes, with no correction. The electrons' responses are plain r²SCAN's. The spectrum is of independent electrons on a finer mesh, with the empty bands raised by HSE06's shift. Tauc's line is fitted where α is 30,000 to 200,000 per cm, and no gap is given where it ends well below the cells' lowest transitions. The index is at 633 nm, from ε∞ in a finite field, with that spectrum's dispersion.", "check_against_measurements": {"summary": "Against measurements on dense films and bulk glasses of oxides and oxynitrides, this method's mean error, and its root-mean-square error in a change, were: density 1% low and 5% (45 cases); Young's modulus 18% low and 21% (29 cases); index 1% high and 3% (34 cases); dielectric constant κ 3% low and 37% (76 cases); Tauc gap 13% low and 23% (31 cases, and 1 with no value). Over amorphous materials of all sorts, they were 1% high and 2% for 50 bond lengths, and 1% high and 13% for 53 coordination numbers. No formation energy or thermal conductivity was compared.", "properties": {"density": {"bar": "met", "least_change_taken_as_resolved": "12%"}, "Young's modulus": {"bar": "missed, with an error in a change of 21% (23% among films), against a bar of 11% and 64% for predicting no change", "least_change_taken_as_resolved": "26%"}, "refractive index": {"bar": "missed, with an error in a change of 4.1% among films, against a bar of 3.5% and 19% for predicting no change", "least_change_taken_as_resolved": "7%"}, "dielectric constant κ": {"bar": "missed, with an error in a change of 37% (45% among films), against a bar of 15% and 90% for predicting no change", "least_change_taken_as_resolved": "57%"}, "Tauc gap": {"bar": "missed, with an error in a change of 23%, against a bar of 9% and 39% for predicting no change", "least_change_taken_as_resolved": "26%"}, "mean bond length": {"bar": "missed, with an error in a change of 2.7% among films, against a bar of 2% and 22% for predicting no change", "least_change_taken_as_resolved": "4%"}, "mean coordination number": {"bar": "missed, with an error in a change of 13% (15% among films), against a bar of 10% and 69% for predicting no change", "least_change_taken_as_resolved": "17%"}}}, "atoms_in_the_cell": {"Lu": 14, "O": 65, "Ti": 17, "Zr": 5}, "density_g_per_cm3": 6.373, "youngs_modulus_gpa": 111.982, "mean_coordination": 6.0, "mean_bond_length_angstrom": 2.096, "formation_energy_ev_per_atom": -3.549, "static_dielectric_constant": 23.385, "refractive_index": 2.207, "tauc_gap_ev": 4.39, "bulk_modulus_gpa": 103.739, "shear_modulus_gpa": 42.415, "electronic_dielectric_constant": 4.658, "hse06_gap_between_levels_at_gamma_ev": 4.319, "failures": [], "structure_from_the_learned_potential": {"cubic_cell_side_angstrom": 10.852, "positions_angstrom": {"Lu": [[6.488, 7.887, 1.431], [3.563, 9.757, 2.671], [5.861, 4.242, 4.312], [1.025, 9.424, 4.807], [5.952, 1.276, 8.141], [7.414, 9.053, 8.242], [9.629, 3.776, 4.916], [6.168, 8.798, 4.761], [9.43, 1.679, 8.282], [4.133, 1.166, 0.251], [9.691, 5.306, 1.549], [4.302, 5.788, 9.238], [1.061, 2.923, 10.747], [2.661, 4.318, 5.53]], "O": [[8.417, 1.597, 3.739], [0.816, 6.353, 1.67], [8.051, 6.522, 9.015], [10.433, 6.288, 10.389], [2.197, 3.307, 1.659], [4.155, 7.546, 7.677], [0.512, 6.498, 7.765], [2.442, 10.812, 4.256], [3.331, 5.521, 0.434], [4.305, 9.845, 0.648], [10.154, 9.86, 6.169], [8.103, 3.904, 2.364], [0.239, 0.2, 8.91], [6.049, 0.576, 10.124], [9.656, 7.322, 5.953], [9.922, 3.499, 0.418], [9.718, 5.639, 3.715], [1.383, 10.087, 1.886], [7.533, 9.01, 10.463], [4.788, 3.146, 0.739], [10.428, 8.745, 0.523], [0.235, 1.377, 1.278], [3.972, 1.868, 8.96], [1.432, 4.742, 9.769], [7.565, 4.827, 5.589], [7.049, 7.793, 6.516], [2.506, 7.14, 9.349], [5.221, 10.637, 4.002], [0.983, 2.624, 8.406], [10.459, 8.38, 3.411], [7.652, 10.396, 4.752], [2.389, 6.492, 5.487], [7.16, 4.42, 10.625], [6.928, 10.061, 1.962], [2.081, 0.926, 10.493], [3.504, 5.152, 3.554], [9.589, 4.164, 8.364], [5.661, 4.898, 2.244], [5.084, 7.485, 10.422], [4.53, 3.15, 5.701], [9.554, 8.615, 8.673], [2.832, 5.077, 7.608], [5.747, 2.202, 3.637], [7.538, 7.631, 3.562], [10.738, 0.318, 3.989], [5.624, 9.996, 7.28], [4.003, 8.656, 5.334], [6.065, 5.174, 8.072], [3.22, 9.847, 8.876], [1.571, 8.679, 6.851], [4.892, 7.922, 2.991], [0.514, 4.226, 6.157], [5.227, 6.16, 5.272], [3.387, 0.44, 6.639], [2.246, 8.086, 3.394], [7.923, 0.206, 8.104], [2.295, 2.513, 4.474], [3.472, 1.106, 2.383], [7.414, 2.819, 8.398], [2.294, 8.097, 0.639], [9.496, 1.885, 6.17], [10.625, 2.959, 3.218], [7.166, 1.67, 1.446], [8.289, 6.823, 0.991], [9.117, 0.59, 0.077]], "Ti": [[9.317, 0.373, 5.131], [1.502, 6.311, 10.733], [0.81, 8.27, 1.923], [3.955, 9.374, 7.07], [7.735, 4.558, 8.923], [9.068, 7.439, 10.251], [6.817, 0.7, 3.302], [3.605, 7.03, 4.148], [6.564, 3.618, 1.278], [3.636, 8.622, 10.297], [6.54, 6.072, 6.504], [9.202, 7.269, 4.189], [7.394, 10.77, 0.279], [3.679, 4.38, 1.739], [0.487, 4.51, 7.978], [10.549, 8.232, 7.232], [2.33, 6.872, 7.318]], "Zr": [[9.259, 2.174, 1.846], [0.239, 10.608, 0.021], [1.433, 1.444, 2.985], [3.987, 1.392, 4.707], [2.291, 0.941, 8.386]]}}, "structure_relaxed_by_dft": {"cubic_cell_side_angstrom": 10.744, "positions_angstrom": {"Lu": [[6.219, 7.953, 1.233], [3.364, 9.574, 2.36], [6.384, 3.802, 4.334], [0.925, 9.452, 4.793], [5.767, 1.565, 7.682], [7.495, 9.198, 7.774], [9.876, 4.069, 5.241], [6.056, 8.618, 4.626], [9.415, 1.761, 8.165], [4.116, 1.077, 0.044], [9.324, 5.473, 1.58], [4.177, 5.073, 9.598], [0.893, 2.911, 0.013], [3.111, 4.29, 5.624]], "O": [[8.068, 1.76, 3.979], [0.616, 6.421, 1.753], [7.983, 6.352, 8.734], [10.297, 6.272, 10.275], [2.018, 3.194, 1.756], [4.134, 7.82, 7.91], [0.687, 6.436, 7.803], [2.437, 10.73, 4.122], [3.124, 5.545, 0.824], [4.505, 9.551, 0.508], [9.869, 9.546, 6.066], [7.821, 3.993, 2.528], [0.361, 0.043, 8.628], [6.077, 0.702, 9.753], [9.651, 6.936, 6.024], [9.741, 3.627, 0.658], [9.598, 5.67, 3.718], [1.201, 10.074, 1.904], [7.354, 9.015, 9.987], [4.606, 3.26, 0.48], [10.144, 8.744, 0.51], [10.68, 1.324, 1.324], [3.884, 2.067, 8.755], [1.588, 4.675, 9.81], [7.723, 4.72, 5.844], [6.886, 7.633, 6.395], [2.54, 6.94, 9.391], [5.17, 10.387, 3.671], [0.859, 2.589, 8.506], [10.212, 8.387, 3.43], [7.595, 10.179, 4.477], [2.506, 6.39, 5.624], [7.048, 4.358, 10.674], [7.048, 9.972, 1.731], [1.971, 0.968, 10.41], [3.119, 5.231, 3.554], [9.58, 4.172, 8.244], [5.366, 4.535, 2.506], [4.991, 7.077, 10.361], [5.036, 2.601, 5.794], [9.492, 8.552, 8.549], [3.117, 5.056, 7.696], [5.61, 2.071, 3.226], [7.422, 7.41, 3.501], [10.54, 0.448, 4.119], [5.596, 10.126, 6.975], [3.989, 8.49, 5.363], [5.941, 4.924, 8.17], [3.303, 9.967, 8.843], [1.603, 8.611, 6.79], [4.726, 7.763, 2.94], [0.97, 4.168, 6.292], [5.209, 5.475, 5.384], [3.176, 0.463, 6.501], [2.056, 8.06, 3.421], [8.029, 0.406, 7.121], [2.612, 2.604, 4.308], [3.388, 1.021, 2.131], [7.436, 2.75, 8.383], [2.187, 8.149, 0.603], [9.671, 2.068, 6.075], [10.578, 3.031, 3.459], [7.278, 1.666, 1.351], [7.994, 6.896, 0.773], [9.029, 0.59, 10.159]], "Ti": [[9.046, 0.486, 5.297], [1.453, 6.311, 0.064], [0.576, 8.304, 1.918], [3.905, 9.467, 6.964], [7.668, 4.471, 8.961], [8.883, 7.385, 9.967], [6.78, 0.53, 3.116], [3.373, 7.018, 4.086], [6.318, 3.424, 1.335], [3.719, 8.352, 9.946], [6.489, 5.84, 6.61], [9.042, 7.246, 4.298], [7.383, 0.002, 0.004], [3.482, 4.281, 1.998], [0.622, 4.513, 8.063], [10.531, 8.068, 7.152], [2.524, 6.848, 7.414]], "Zr": [[9.166, 2.386, 2.227], [0.173, 10.52, 10.639], [1.391, 1.458, 2.977], [4.056, 1.251, 4.479], [2.19, 0.974, 8.265]]}}, "run_times": ["melt and quench on the learned potential PET-MAD-S 1.6 (with VASP's single points, to correct its pressure), 6 runs (98 to 101 atoms): 5,930 to 9,531 s each on 4 vCPUs (AMD EPYC).", "r²SCAN+rVV10 relaxation in VASP, 6 runs (98 to 101 atoms): 1,806 to 9,459 s each on 16 vCPUs (AMD EPYC, Intel Xeon).", "r²SCAN response to a field in VASP, 4 runs (98 to 101 atoms): 1,794 to 3,997 s each on 16 vCPUs (AMD EPYC, Intel Xeon).", "r²SCAN+rVV10 force constants in VASP, 4 runs (98 to 101 atoms): 1,477 to 1,729 s each on 16 vCPUs (AMD EPYC, Intel Xeon).", "r²SCAN+rVV10 elastic constants in VASP, 6 runs (98 to 101 atoms): 2,564 to 4,748 s each on 16 vCPUs (AMD EPYC, Intel Xeon).", "HSE06 levels in VASP, 4 runs (98 to 101 atoms): 477 to 887 s each on 16 vCPUs (AMD EPYC, Intel Xeon).", "r²SCAN optical spectrum in VASP, 4 runs (98 to 101 atoms): 868 to 1,124 s each on 16 vCPUs (AMD EPYC, Intel Xeon)."]}